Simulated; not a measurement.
{"material": "amorphous SiO₂/largely crystalline HfO₂ with an oxide layer of 50% Be and 50% Mg, at 10.9×10¹⁴ cations/cm²", "family": "thinner and thicker dipole layers between amorphous silica and largely crystalline hafnia", "design": {"dopant": "Be", "codopant": "Mg", "share": 50, "cations": 12}, "added_cations_1e14_per_cm2": {"Be": 5.44, "Mg": 5.44}, "method": "Learned potentials made this structure. NEP89 quenched the two films, and PET-MAD relaxed them, and then, with every mass set to 25 u, melted the middle of the stack at 5000 K, held it at 3200 K for 4.5 ps, cooled it to 1400 K in 9 ps and then to 100 K, and relaxed it. r²SCAN at 500 eV (PAW, Γ point, dipole correction) then relaxed it for up to 12 steps, towards 0.12 eV/Å. Atoms tagged 0 stayed where the potentials put them, and those tagged 2 moved as one body. The undoped stacks' and crystalline oxides' values were calculated beforehand in the DFT code, with the same PAW files. A threshold shift is the vacuum step of a blank, which is the same stack with a layer of HfO₂, less this stack's. The blank's layer has as many cations as this one. What HSE06 adds to the blank is taken from a blank with eight. No cell was tested for whether bonds still join the silica to the hafnia.", "check_against_measurements": "At this dose the method failed its check. With La, Al and Y, mean shifts from the blank were 0.37 V off, where predicting no shift gives 0.29, though the three came out in the measured order. From the stack with no layer, which wasn't the check's zero, they were 0.20 V off. The measured values were interpolated or scaled from other doses, and the other elements and quantities are unchecked at this one. No measured shift was compared for Be. Measured with Mg alone, in other stacks: −0.2 V (Ritzenthaler et al., ICICDT 2015) and −0.5 V (Sato et al., VLSI Symposium 2008), both at unknown doses.", "limits": "There is no silicon channel, gate metal or fixed charge, and the layer was put at the interface by hand. The potentials have no explicit long-range electrostatics. PET-MAD's energies favour large dipoles more than r²SCAN's do, so it probably exaggerates differences between layers. The slab's free faces can set its gap. The melt's height is fixed by an assumed volume for each oxide, which the added thickness mostly repeats.", "note": "This is one small glass. Its step scatters from glass to glass by 0.6 to 1.2 V, depending on the layer, so only the mean of many is a prediction. A state's shares are as the DFT code divides it among the atoms, and another division would give other shares.", "zero_of_the_shifts": "The blank only adds HfO₂ to HfO₂, which should shift nothing, yet its vacuum step lies 0.41 ± 0.05 V from that of the stack with no layer, for an unknown cause. So the zero of these shifts is unsure by about that much, and those from the blank were mostly more negative than the measured ones. This layer's mean shift is negative from the blank and positive from the stack with no layer, so the calculation doesn't show which way it moves a threshold.", "threshold_shift_of_all_cells_V": {"mean": -0.399, "standard_error": 0.084, "cells": 128, "mean_from_the_stack_with_no_layer": 0.011}, "r2SCAN": {"vacuum_step_hafnia_less_silica_eV": -1.939, "slab_gap_eV": 2.357, "highest_filled_state_shares": {"Si": 0.03, "O": 0.95, "Hf": 0.0, "Mg": 0.02, "Be": 0.0}, "lowest_empty_state_shares": {"Si": 0.0, "O": 0.42, "Hf": 0.58, "Mg": 0.0, "Be": 0.0}, "threshold_shift_V": 1.296, "largest_force_left_eV_per_angstrom": 0.108, "dopants": {"Be": {"effective_coordination_number": 3.44, "oxygen_bond_angstrom": 1.595, "share_of_its_oxygens_on_Si": 0.55, "share_of_its_oxygens_on_Hf": 0.55}, "Mg": {"effective_coordination_number": 4.07, "oxygen_bond_angstrom": 1.993, "share_of_its_oxygens_on_Si": 0.64, "share_of_its_oxygens_on_Hf": 0.44}}, "Si_O_Si_bridges": 37, "oxygens_on_one_Si": 22, "O_O_bonds": 0}, "structure_from_the_learned_potentials": {"cell_angstrom": [10.5, 10.5, 29.0], "elements": "Si Si O O Si O Si O Si Si O O O O O O Si O O Si O O Si O O O O O Si O O O O Si O O Si Si O O Si O Si Si O O Si Si O O O O O O Si O O O O O O O Si O O Si O Si Si O O Si O O O O O O Hf O Hf O O O Hf O O O O O O O Hf O O Hf O O O Hf O Hf Hf Hf Hf O Hf O Hf Hf O Hf O O O O O Hf O O Hf Hf O O Hf Hf O O O O O O O O O Hf Hf O O O Hf O Hf Hf Mg Mg O O O O Be O O O O Mg Be Be Mg O Be O Mg O Be Mg Be O", "tags": "010100001110000111011110010011111110011000011100010101100011100111101110222111122111211111221222111121221221211221212112212121111211122211211112111111111111111111111111", "positions_angstrom": [[4.026, 0.804, 6.252], [8.283, 2.334, 12.155], [7.85, 9.579, 5.406], [5.02, 8.622, 11.368], [6.425, 9.243, 6.164], [7.815, 1.216, 8.62], [9.622, 6.257, 6.081], [5.628, 2.714, 8.899], [5.08, 10.221, 11.601], [5.058, 4.77, 16.26], [2.151, 4.734, 12.714], [0.784, 2.546, 5.561], [5.471, 4.987, 5.612], [0.204, 5.222, 5.381], [9.85, 6.064, 7.7], [2.342, 7.986, 11.255], [6.659, 1.776, 9.663], [1.911, 9.466, 9.098], [6.724, 6.075, 7.673], [3.962, 7.471, 11.049], [1.325, 6.658, 9.065], [3.511, 4.054, 10.326], [3.597, 4.633, 11.842], [9.876, 7.841, 5.734], [8.093, 5.905, 5.572], [7.073, 9.922, 15.475], [2.8, 4.302, 5.5], [1.184, 4.244, 7.574], [8.857, 7.312, 12.25], [5.856, 0.528, 10.425], [3.757, 7.435, 9.428], [2.183, 1.572, 9.825], [0.025, 3.773, 14.721], [4.798, 4.145, 9.214], [5.752, 5.095, 10.022], [3.598, 0.368, 7.785], [8.024, 10.09, 8.529], [2.183, 7.932, 9.517], [9.635, 3.258, 12.101], [4.524, 2.376, 6.096], [1.084, 0.961, 5.864], [5.212, 10.276, 5.78], [9.383, 9.387, 5.976], [9.637, 10.127, 11.265], [1.92, 2.206, 12.443], [5.908, 10.33, 12.982], [1.238, 4.073, 5.962], [2.177, 0.593, 8.574], [4.113, 4.438, 7.753], [8.595, 7.665, 13.804], [6.049, 7.687, 5.765], [4.16, 6.162, 11.935], [2.629, 0.649, 5.384], [8.683, 9.775, 10.006], [0.875, 0.136, 15.666], [6.734, 9.429, 7.766], [9.28, 9.691, 7.581], [1.032, 0.646, 7.452], [7.444, 2.596, 10.804], [5.426, 3.32, 15.689], [9.893, 8.643, 11.915], [10.432, 10.447, 5.283], [4.257, 4.004, 6.196], [7.459, 2.534, 13.471], [10.364, 4.589, 9.878], [2.128, 1.061, 11.369], [0.79, 0.036, 11.36], [0.467, 5.274, 8.594], [5.732, 10.113, 14.612], [8.957, 0.797, 12.139], [3.496, 0.218, 11.711], [6.55, 6.152, 6.079], [5.455, 9.727, 22.905], [7.92, 8.308, 21.563], [2.905, 9.851, 23.019], [6.333, 3.013, 19.286], [8.684, 8.04, 17.178], [0.99, 1.284, 16.922], [7.642, 2.924, 17.829], [10.428, 9.878, 23.062], [9.756, 1.304, 22.709], [6.159, 4.858, 17.531], [1.241, 9.998, 19.222], [2.568, 3.001, 14.97], [9.523, 4.642, 22.576], [10.01, 9.86, 16.013], [9.26, 9.858, 18.879], [0.15, 8.173, 20.972], [6.644, 6.664, 19.478], [3.804, 2.89, 19.557], [3.016, 6.508, 22.946], [7.944, 4.456, 21.392], [5.028, 1.299, 19.034], [0.52, 2.967, 22.855], [8.389, 6.334, 23.036], [6.676, 9.912, 21.336], [3.938, 6.402, 19.078], [3.741, 1.65, 17.297], [5.411, 4.898, 21.008], [9.89, 7.92, 15.406], [5.484, 1.252, 21.1], [4.94, 8.095, 18.806], [4.16, 8.19, 22.457], [1.849, 2.963, 21.33], [7.732, 10.057, 17.406], [2.672, 8.217, 21.043], [1.561, 9.914, 21.412], [8.773, 4.552, 17.231], [4.211, 1.004, 22.709], [10.314, 1.159, 18.838], [0.791, 7.675, 17.064], [9.582, 7.983, 22.614], [0.329, 6.394, 22.918], [4.105, 9.961, 18.844], [2.75, 4.756, 21.102], [2.273, 9.854, 15.991], [5.737, 1.694, 23.717], [4.76, 4.537, 19.193], [6.193, 7.848, 17.211], [8.607, 2.914, 23.418], [6.886, 6.282, 21.519], [10.379, 4.599, 18.926], [7.995, 0.824, 21.988], [0.879, 4.552, 17.138], [4.279, 4.891, 22.611], [7.642, 6.398, 17.806], [1.213, 6.354, 19.292], [4.722, 8.848, 14.978], [5.32, 8.34, 20.818], [3.436, 2.968, 22.78], [0.118, 1.11, 20.968], [6.636, 10.093, 19.214], [0.23, 4.642, 20.971], [5.508, 6.72, 22.893], [2.69, 1.099, 21.188], [1.643, 6.418, 21.348], [2.263, 3.02, 16.84], [6.246, 1.344, 17.314], [5.968, 4.247, 23.397], [8.772, 1.308, 17.366], [0.58, 5.501, 13.782], [9.218, 6.371, 19.084], [10.381, 8.103, 18.744], [6.797, 2.761, 22.478], [1.249, 8.904, 12.696], [5.632, 2.615, 13.87], [9.864, 5.908, 12.234], [0.977, 7.526, 14.08], [3.684, 7.829, 16.931], [9.889, 5.952, 15.426], [3.41, 8.876, 15.848], [4.985, 1.01, 14.934], [3.649, 4.617, 17.152], [7.84, 7.088, 11.082], [9.136, 2.905, 19.219], [2.374, 6.471, 17.651], [9.897, 4.549, 11.275], [5.086, 7.538, 16.018], [2.571, 10.478, 17.853], [1.191, 2.833, 19.154], [10.072, 4.561, 16.071], [5.162, 6.087, 15.407], [7.067, 6.292, 9.48], [4.254, 3.517, 12.838], [5.037, 1.778, 16.278], [0.232, 2.229, 13.516], [2.786, 3.139, 13.446], [0.819, 0.444, 14.107]]}, "structure_after_r2SCAN": {"cell_angstrom": [10.5, 10.5, 29.0], "elements": "Si Si O O Si O Si O Si Si O O O O O O Si O O Si O O Si O O O O O Si O O O O Si O O Si Si O O Si O Si Si O O Si Si O O O O O O Si O O O O O O O Si O O Si O Si Si O O Si O O O O O O Hf O Hf O O O Hf O O O O O O O Hf O O Hf O O O Hf O Hf Hf Hf Hf O Hf O Hf Hf O Hf O O O O O Hf O O Hf Hf O O Hf Hf O O O O O O O O O Hf Hf O O O Hf O Hf Hf Mg Mg O O O O Be O O O O Mg Be Be Mg O Be O Mg O Be Mg Be O", "tags": "010100001110000111011110010011111110011000011100010101100011100111101110222111122111211111221222111121221221211221212112212121111211122211211112111111111111111111111111", "positions_angstrom": [[4.026, 0.804, 6.252], [8.309, 2.248, 12.149], [7.85, 9.579, 5.406], [5.059, 8.549, 11.264], [6.425, 9.243, 6.164], [7.815, 1.216, 8.62], [9.622, 6.257, 6.081], [5.628, 2.714, 8.899], [5.097, 10.141, 11.513], [5.086, 4.62, 16.15], [2.21, 4.655, 12.705], [0.784, 2.546, 5.561], [5.471, 4.987, 5.612], [0.204, 5.222, 5.381], [9.85, 6.064, 7.7], [2.38, 7.955, 11.226], [6.647, 1.753, 9.649], [1.935, 9.451, 9.084], [6.724, 6.075, 7.673], [3.984, 7.402, 10.99], [1.299, 6.654, 9.084], [3.519, 4.032, 10.302], [3.651, 4.582, 11.822], [9.876, 7.841, 5.734], [8.093, 5.905, 5.572], [7.116, 9.763, 15.351], [2.8, 4.302, 5.5], [1.184, 4.244, 7.574], [8.919, 7.224, 12.189], [5.842, 0.475, 10.344], [3.748, 7.365, 9.375], [2.187, 1.567, 9.823], [0.056, 3.667, 14.641], [4.806, 4.141, 9.202], [5.76, 5.082, 10.031], [3.598, 0.368, 7.785], [8.024, 10.09, 8.529], [2.194, 7.914, 9.496], [9.66, 3.169, 12.041], [4.524, 2.376, 6.096], [1.084, 0.961, 5.864], [5.212, 10.276, 5.78], [9.383, 9.387, 5.976], [9.665, 10.06, 11.24], [1.963, 2.132, 12.425], [5.953, 10.229, 12.88], [1.238, 4.073, 5.962], [2.177, 0.593, 8.574], [4.113, 4.438, 7.753], [8.612, 7.563, 13.734], [6.049, 7.687, 5.765], [4.179, 6.122, 11.922], [2.629, 0.649, 5.384], [8.682, 9.745, 9.999], [0.913, -0.004, 15.564], [6.734, 9.429, 7.766], [9.28, 9.691, 7.581], [1.032, 0.646, 7.452], [7.405, 2.52, 10.845], [5.48, 3.156, 15.628], [9.939, 8.569, 11.871], [10.432, 10.447, 5.283], [4.257, 4.004, 6.196], [7.536, 2.434, 13.501], [10.343, 4.55, 9.846], [2.155, 0.996, 11.343], [0.811, -0.016, 11.318], [0.467, 5.274, 8.594], [5.766, 9.97, 14.5], [8.99, 0.717, 12.133], [3.518, 0.139, 11.667], [6.55, 6.152, 6.079], [5.427, 9.555, 22.789], [7.892, 8.136, 21.447], [2.877, 9.679, 22.902], [6.318, 2.849, 19.138], [8.708, 7.898, 17.094], [1.024, 1.133, 16.818], [7.648, 2.768, 17.697], [10.4, 9.707, 22.946], [9.728, 1.132, 22.593], [6.171, 4.734, 17.426], [1.225, 9.833, 19.115], [2.613, 2.886, 14.916], [9.496, 4.47, 22.46], [10.051, 9.732, 15.929], [9.245, 9.721, 18.77], [0.121, 7.997, 20.859], [6.638, 6.511, 19.359], [3.79, 2.737, 19.414], [2.988, 6.336, 22.83], [7.917, 4.284, 21.276], [5.021, 1.128, 18.91], [0.492, 2.795, 22.739], [8.361, 6.162, 22.92], [6.648, 9.74, 21.22], [3.936, 6.254, 18.969], [3.763, 1.479, 17.187], [5.389, 4.723, 20.893], [9.891, 7.803, 15.318], [5.456, 1.08, 20.984], [4.954, 7.935, 18.688], [4.132, 8.019, 22.341], [1.822, 2.791, 21.214], [7.728, 9.913, 17.294], [2.644, 8.046, 20.927], [1.533, 9.742, 21.296], [8.783, 4.4, 17.107], [4.184, 0.832, 22.593], [10.3, 1.012, 18.716], [0.828, 7.559, 16.999], [9.554, 7.811, 22.498], [0.301, 6.222, 22.802], [4.092, 9.79, 18.744], [2.722, 4.584, 20.986], [2.305, 9.702, 15.862], [5.709, 1.523, 23.601], [4.76, 4.378, 19.07], [6.212, 7.701, 17.086], [8.579, 2.742, 23.302], [6.858, 6.111, 21.403], [10.372, 4.454, 18.812], [7.967, 0.652, 21.872], [0.895, 4.41, 17.04], [4.251, 4.72, 22.495], [7.655, 6.253, 17.692], [1.202, 6.178, 19.182], [4.754, 8.701, 14.852], [5.296, 8.167, 20.71], [3.408, 2.796, 22.664], [0.088, 0.954, 20.852], [6.618, 9.906, 19.107], [0.2, 4.478, 20.858], [5.48, 6.548, 22.777], [2.662, 0.928, 21.072], [1.615, 6.246, 21.232], [2.287, 2.88, 16.775], [6.259, 1.145, 17.207], [5.94, 4.075, 23.281], [8.781, 1.163, 17.243], [0.625, 5.406, 13.733], [9.204, 6.21, 18.985], [10.37, 7.963, 18.643], [6.769, 2.589, 22.362], [1.286, 8.867, 12.682], [5.68, 2.48, 13.795], [9.911, 5.818, 12.2], [1.005, 7.433, 14.025], [3.709, 7.672, 16.796], [9.921, 5.845, 15.373], [3.429, 8.708, 15.704], [5.011, 0.859, 14.836], [3.68, 4.469, 17.043], [7.911, 7.01, 11.02], [9.114, 2.754, 19.101], [2.386, 6.346, 17.565], [9.896, 4.474, 11.24], [5.11, 7.383, 15.899], [2.566, 10.29, 17.738], [1.176, 2.68, 19.046], [10.093, 4.435, 15.975], [5.188, 5.93, 15.288], [7.138, 6.206, 9.457], [4.311, 3.445, 12.794], [5.056, 1.615, 16.18], [0.262, 2.118, 13.457], [2.833, 3.066, 13.4], [0.854, 0.312, 14.006]]}, "run_times": ["melt and quench of 2 cells with the learned potential PET-MAD, 64 runs (168 atoms): 2,767 to 6,503 s each on 4 vCPUs (AMD EPYC, Intel Xeon).", "r²SCAN relaxation, 128 runs (168 atoms): 121 to 727 s each on 16 vCPUs (AMD EPYC, Intel Xeon).", "HSE06 single point, 4 runs (168 atoms): 395 to 955 s each on 16 vCPUs (AMD EPYC, Intel Xeon)."]}